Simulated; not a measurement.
{"formula": "MgTi3Zn6", "space_group": "P2_1/m", "property": "Bader charges", "method": {"name": "r²SCAN, with Bader's analysis of the density", "program": "our DFT code", "known_error": "In our tests on over 100 crystals, our DFT code's and VASP's mean charges of an element differed by 0.01 e in the median, and by about 0.3 e at most, in perchlorates, where our DFT code's match a calculation with all the electrons."}, "notes": ["Sites are numbered by element in the order of the structure's list, and are given only where an element's atoms differ by 0.05 e or more.", "A Bader charge is not an oxidation state: in a salt it's usually smaller, and in an alloy it also counts how the atoms share the space.", "Our own script averages the atoms' charges, and gives any maximum of the density on a bond between two like atoms of a non-metal or metalloid to those atoms.", "Electrons between the atoms, as in an electride, count as an atom's unless the density has a maximum there.", "The remaining notes are on the crystal's structure and ground state.", "r²SCAN can give a metal moments that are too large, or that the real one lacks, and can choose the wrong order."], "values": {"mean_charges_e": {"Mg": 1.55, "Ti": 1.04, "Zn": -0.78}, "charges_of_unlike_sites_e": {"Ti1": 1.09, "Ti2": 1.03, "Ti3": 1.02, "Zn1": -1.06, "Zn2": -0.77, "Zn3": -0.82, "Zn4": -1.08, "Zn5": -0.32, "Zn6": -0.62}, "mean_basin_volumes_Å3": {"Mg": 5.8, "Ti": 12.2, "Zn": 18.5}}, "structure": {"cell": {"a": 8.402, "b": 4.069, "c": 9.025, "beta": 95.01}, "sites": [["Mg", "2e", 0.0527, 0.25, 0.3898], ["Ti", "2e", 0.2525, 0.25, 0.9868], ["Ti", "2e", 0.4463, 0.25, 0.5934], ["Ti", "2e", 0.6502, 0.25, 0.2077], ["Zn", "2e", 0.1482, 0.25, 0.6954], ["Zn", "2e", 0.3465, 0.25, 0.2884], ["Zn", "2e", 0.5571, 0.25, 0.8978], ["Zn", "2e", 0.7531, 0.25, 0.5091], ["Zn", "2e", 0.8534, 0.25, 0.8111], ["Zn", "2e", 0.9519, 0.25, 0.0957]], "relaxed_in": "r²SCAN", "starting_structure": "a calculated one from the Alexandria database"}, "ground_state": {"method": "r²SCAN", "program": "our DFT code", "energy_above_hull_meV_per_atom": 86, "magnetic_order": "antiferromagnetic"}, "run_times": {"this_property": ["Our DFT code, r²SCAN single point with Bader charges (40 atoms, 160 k-points, spin-polarised): 7.2 min on 16 vCPUs (AMD EPYC)."]}}